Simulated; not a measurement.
{"formula": "Co5Ga", "space_group": "Cmmm", "property": "relaxed structure and formation energy", "method": {"name": "r²SCAN", "program": "dft", "known_error": "On magnetic metals in our tests, it missed measured formation enthalpies by 0.08 eV per atom and volumes by 2% on average. Its competing phases and elements may have used any of our builds. Put on one zero, their energies agreed within 0.13 meV per atom in nine of ten, but about one magnetic run in fifty ended in another state."}, "notes": ["A learned potential took the relaxation's first steps, and DFT finished it. No distortion of lower symmetry was looked for, except any that an order of spins or orbitals brings, so the crystal may be unstable against one.", "The hull is built from a list of measured and predicted phases of these elements, in the same method. Most of those were relaxed by a learned potential and then loosely by DFT, which in a few left the potential's cell as it was.", "In our tests the cohesive energies of 22 transition metals missed by 0.4 eV per atom on average, and a compound carries its elements' errors in proportion.", "The states at the Fermi level are averaged over about 0.1 eV.", "A label such as Co1 counts that element's sites, in the structure's order.", "The formation energy is relative to ferromagnetic fcc Co (lower in r²SCAN than its usual form) and α-Ga.", "r²SCAN puts the magnetic metals Cr, Fe and Co too low in energy beside many of their compounds, so one that has been made can seem unstable, most of all where that element is among its competing phases. In our tests, the formation energies of CoSb, Co₂P, Zr₂Co, HfCo₂, FeGe, FeSi and Cr₃Si lay about 0.1 to 0.2 eV per atom above measured ones, but those of Pt's alloys with Cr or Fe (CrPt₃, FePt, FePt₃ and Fe₃Pt) lay about as far below.", "r²SCAN can give a metal moments that are too large, or that the real one lacks, and can choose the wrong order."], "caution": "Some of these results are doubtful; see the notes after them.", "structure": {"cell": {"a": 3.984, "b": 8.601, "c": 3.975}, "sites": [["Co", "2a", 0, 0, 0], ["Co", "4i", 0, 0.3287, 0], ["Co", "4j", 0, 0.17, 0.5], ["Ga", "2c", 0.5, 0, 0.5]], "relaxed_in": "r²SCAN", "before_relaxation": {"source": "a calculated one from the Alexandria database", "space_group": "Cmmm", "cell": {"a": 3.588, "b": 10.638, "c": 3.556}, "sites": [["Co", "2a", 0, 0, 0], ["Co", "4i", 0, 0.3289, 0], ["Co", "4j", 0, 0.173, 0.5], ["Ga", "2c", 0.5, 0, 0.5]]}}, "values": {"formation_energy_eV_per_atom": -0.043, "energy_above_hull_meV_per_atom": 20, "cohesive_energy_eV_per_atom": 4.46, "band_gap_eV": 0.0, "states_at_fermi_level_per_eV_per_atom": 0.96, "unenhanced_sommerfeld_coefficient_mJ_per_K2_per_mol_of_atoms": 2.26, "density_g_per_cm3": 8.89, "volume_Å3_per_atom": 11.35, "magnetic_order": "ferromagnetic", "kind_of_order_is_decided_in_this_method": true, "net_moment_μB_per_formula_unit": 9.07, "dimensions_of_bonding": 3, "is_polar": false, "nearest_neighbours_Å": {"Co–Co": 2.41, "Co–Ga": 2.47}, "neighbours": {"Co1": "10 Co (4 at 2.47, 4 at 2.48 and 2 at 2.83 Å) and 4 Ga at 2.81 Å", "Co2": "11 Co (6 at 2.41 to 2.48 and 5 at 2.81 to 2.83 Å) and 2 Ga at 2.47 Å", "Co3": "10 Co (6 at 2.41 to 2.47 and 4 at 2.81 Å) and 3 Ga (2 at 2.47 and 1 at 2.84 Å)", "Ga": "14 Co (8 at 2.47, 4 at 2.81 and 2 at 2.84 Å)"}, "shortest_distances_of_other_pairs_Å": {"Ga–Ga": 3.97}, "lowest_mixture_of_other_formulas": [{"formula": "Co", "share_of_atoms": 0.667}, {"formula": "CoGa", "space_group": "Pm-3m", "share_of_atoms": 0.333, "formation_energy_eV_per_atom": -0.189, "structure_is_from": "the Materials Project"}], "energy_above_that_mixture_meV_per_atom": 20}, "notes_on_the_results": {"notes": ["The crystal's relaxation moved far from the starting structure.", "Another structure of this formula, one from Alexandria in space group C2/m, lies 22 meV per atom above the crystal."]}, "run_times": {"relaxation_and_ground_state": ["The learned potential PET-OMat, first guess at the structure, which DFT may not use (6 atoms): 13 s on 4 vCPUs (AMD EPYC).", "r²SCAN single point, 28 runs: from 9 s (6 atoms, 160 k-points, spin-polarised) to 47 s (6 atoms, 1,344 k-points, spin-polarised) on 4 vCPUs (AMD EPYC), summing to 9.5 min.", "r²SCAN single point, 15 runs (spin-polarised): from 7 s (12 atoms, 240 k-points, light settings) to 41 s (24 atoms, 330 k-points) on 16 vCPUs (AMD EPYC), summing to 3.5 min.", "r²SCAN relaxation, 6 runs (spin-polarised): from 10 s (6 atoms, 576 k-points, 2 steps) to 41 s (24 atoms, 162 k-points, 6 steps) on 16 vCPUs, summing to 2.8 min.", "r²SCAN relaxation (24 atoms, 162 k-points, spin-polarised, 8 steps): 21 min on 16 vCPUs (AMD EPYC).", "r²SCAN single point, 2 runs (24 atoms, spin-polarised): 3.9 min (330 k-points) and 4.8 min (336 k-points) on 32 vCPUs (AMD EPYC).", "r²SCAN single point with band energies (6 atoms, 1,344 k-points, bands at 499 k-points, spin-polarised): 25 s on 16 vCPUs (Intel Xeon).", "Together these used 13 vCPU-hours."]}}